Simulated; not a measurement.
{"formula": "CuCrHfS4", "space_group": "Imma", "property": "surface energy and band edges", "of": {"face": "(1 1 0)", "termination": "half a plane of Cu, with S at 1.17 Å beneath it as cut"}, "method": {"name": "r²SCAN on a slab, with HSE06 for the band edges that are marked so", "program": "dft", "known_error": "Magnets with a gap are untested, and on ten faces of other crystals ionisation energies were on average 0.8 eV too low in r²SCAN and 0.4 eV off in HSE06, and up to 1.7 and 1.1 too low."}, "notes": ["The slab was started in the crystal's magnetic order, and no other was tried at the face.", "The moments are sizes, for each element's outermost atoms, however deep those lie. Each is within a sphere whose radius is about 0.4 of its atom's shortest bond, so a change in that bond at the face changes the value by that alone.", "The cut leaves half of one plane on each side, and a face that ends in a whole plane can have very different values.", "The slab's atoms weren't shaken in DFT, so any distortion that orders the orbitals at the face may have been missed. In our tests with a U on six faces whose ions have a choice of orbitals, shaking lowered two surface energies, by 12 and 23%.", "The slab is bare and stoichiometric. A learned potential (PET-OMat) chose its cut and starting positions, from which r²SCAN relaxed it, with its middle held. A reconstruction may have been missed.", "The values leave out spin–orbit coupling.", "The remaining notes are on the crystal's structure and ground state.", "r²SCAN can choose the wrong magnetic order, or give one to a crystal that really has none."], "caution": "Some of these results are doubtful; see the notes after them.", "values": {"surface_energy_J_per_m2": 0.69, "ionisation_energy_eV": 5.43, "electron_affinity_eV": 4.95, "ionisation_energy_hse06_eV": 5.88, "electron_affinity_hse06_eV": 4.78, "gap_at_face_eV": 0.48, "tensile_surface_stress_averaged_over_directions_N_per_m": 0.3, "outer_atoms_move_out_from_slab_middle_A": {"Cu": -1.67}, "moment_within_spheres_of_topmost_atoms_μB": {"Cr": 2.69}, "their_moment_within_spheres_in_the_crystal_μB": {"Cr": 2.76}}, "structure": {"cell": {"a": 7.211, "b": 7.183, "c": 10.086}, "sites": [["Cu", "4e", 0, 0.25, 0.6201], ["Cr", "4a", 0, 0, 0], ["Hf", "4c", 0.25, 0.25, 0.25], ["S", "8h", 0, 0.0028, 0.2425], ["S", "8i", 0.2301, 0.25, 0.9995]], "relaxed_in": "r²SCAN", "starting_structure": "a calculated one from the Materials Project", "slab": {"atoms": 84, "thickness_A": 15.3, "surface_cell": {"a": 10.09, "b": 10.18, "gamma": 90.0}}}, "ground_state": {"method": "r²SCAN", "program": "dft", "energy_above_hull_meV_per_atom": 0, "magnetic_order": "antiferromagnetic"}, "notes_on_the_results": {"notes": ["Relaxing forms new Cu–S bonds of 2.36 Å in place of severed ones.", "It moves Cu atoms by up to 1.9 Å, so the values are of a face that has rearranged, and may no longer end as it was cut.", "The cut breaks 3.9 Cr–S (2.44 Å), 3.9 Cu–S (2.28 to 2.29 Å) and 3.9 Hf–S (2.53 Å) bonds per nm², for the two new faces together.", "The remaining notes are on the crystal's structure and ground state.", "Without a U, the gap in r²SCAN of a compound with moments on an open d shell can be several times too narrow."]}, "run_times": {"this_property": ["The learned potential PET-OMat, first guess at the structure, which DFT may not use (28 atoms): 15 s on 4 vCPUs (AMD EPYC).", "The learned potential PET-OMat, screening and relaxations of candidate slabs, 4 runs: from 68 s (at most 96 atoms, 1 face) to 5.3 min (at most 168 atoms, 5 faces) on 16 vCPUs (AMD EPYC), summing to 12 min.", "r²SCAN single point, 17 runs (spin-polarised): from 24 s (28 atoms, 72 k-points) to 10 min (84 atoms, 36 k-points, cell with vacuum) on 16 vCPUs (AMD EPYC), summing to 46 min.", "r²SCAN relaxation in a fixed cell, 7 runs (spin-polarised, cell with vacuum): from 1.9 min (56 atoms, 16 k-points, 5 steps) to 7.5 min (84 atoms, 9 k-points, 8 steps) on 16 vCPUs (AMD EPYC), summing to 32 min.", "r²SCAN single point with band energies, 3 runs (spin-polarised): from 18 s (28 atoms, 32 k-points, bands at 1 k-point) to 5.9 min (84 atoms, 9 k-points, bands at 14 k-points, cell with vacuum) on 16 vCPUs (AMD EPYC), summing to 11 min.", "r²SCAN single point with band energies (28 atoms, 18 k-points, bands at 1 k-point, spin-polarised): 31 s on 4 vCPUs (AMD EPYC).", "HSE06 single point, 4 runs (spin-polarised): from 84 s (28 atoms, 18 k-points) to 15 min (56 atoms, 6 k-points, cell with vacuum) on 16 vCPUs (AMD EPYC), summing to 34 min.", "Together these used 36 vCPU-hours.", "These runs were for 4 cuts of its faces together."]}}